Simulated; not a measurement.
{"formula": "Ba2AuZn4Ge3", "space_group": "P-4m2", "property": "electric field gradients and quadrupole couplings", "method": {"name": "r²SCAN", "program": "dft", "known_error": "These runs use's own PAW data, which differ from the ground state's."}, "notes": ["The gradients are for atoms at rest. Vzz is the tensor's principal value of largest size. A coupling is the size of eQVzz/h, for the isotope's tabulated quadrupole moment Q (Stone, IAEA, INDC(NDS)-0833, 2021). A site's number counts its element's sites in the structure's order.", "Spin–orbit coupling is left out, which can move the gradients at and beside Au. In our tests it moved some heavy elements' by next to nothing, and Bi's in Bi₂Se₃ by over half."], "caution": "Some of these results are doubtful; see the notes after them.", "structure": {"cell": {"a": 4.58, "c": 10.398}, "sites": [["Ba", "2g", 0, 0.5, 0.2519], ["Au", "1a", 0, 0, 0], ["Zn", "1c", 0.5, 0.5, 0.5], ["Zn", "1d", 0, 0, 0.5], ["Zn", "2g", 0, 0.5, 0.8761], ["Ge", "1b", 0.5, 0.5, 0], ["Ge", "2g", 0, 0.5, 0.6293]], "relaxed_in": "r²SCAN", "starting_structure": "a calculated one from the Alexandria database"}, "values": {"sites": {"Ba": {"Vzz_1e21_V_per_m2": -2.52, "asymmetry": 0.96, "isotope": "137Ba", "quadrupole_coupling_size_MHz": 14.4, "highest_NQR_line_MHz": 8.23}, "Au": {"Vzz_1e21_V_per_m2": 28.1, "asymmetry": 0.0, "Vzz_axis": "along c", "isotope": "197Au", "quadrupole_coupling_size_MHz": 371, "highest_NQR_line_MHz": 186}, "Zn1": {"Vzz_1e21_V_per_m2": -1.61, "asymmetry": 0.0, "isotope": "67Zn", "quadrupole_coupling_size_MHz": 4.75, "highest_NQR_line_MHz": 1.42}, "Zn2": {"Vzz_1e21_V_per_m2": -1.2, "asymmetry": 0.0, "isotope": "67Zn", "quadrupole_coupling_size_MHz": 3.54, "highest_NQR_line_MHz": 1.06}, "Zn3": {"Vzz_1e21_V_per_m2": 3.44, "asymmetry": 0.53, "isotope": "67Zn", "quadrupole_coupling_size_MHz": 10.2, "highest_NQR_line_MHz": 2.9}, "Ge1": {"Vzz_1e21_V_per_m2": -14.1, "asymmetry": 0.0, "isotope": "73Ge", "quadrupole_coupling_size_MHz": 67.0, "highest_NQR_line_MHz": 11.2}, "Ge2": {"Vzz_1e21_V_per_m2": 2.13, "asymmetry": 0.72, "isotope": "73Ge", "quadrupole_coupling_size_MHz": 10.1, "highest_NQR_line_MHz": 1.61}}}, "ground_state": {"method": "r²SCAN", "program": "dft", "energy_above_hull_meV_per_atom": 29, "magnetic_order": "none"}, "notes_on_the_results": {"notes": ["By Löwdin's projections in the DFT code, Au's d orbitals hold 9.74 electrons, and dxy + dx²−y² − (dxz + dyz)/2 − dz² is 0.00, with z along the axis of Vzz. These counts move charge from anions to cations, so they compare only between sites with like neighbours, and to about 0.03 electron. A positive imbalance makes Vzz more positive, but uneven p orbitals, which aren't counted, often outweigh it.", "The gradient at Au is less sure than the known error says. Those of linear gold(I) were 11 to 38% too small, and those of square-planar gold(III) up to 1.9 mm/s off, most of all where the measured one is near zero.", "At Ba, Zn1, Zn2, Zn3, Ge1 and Ge2, a coarser mesh of k-points may change the gradient by up to a quarter, or by 0.04 × 10²¹ V/m² where it is small.", "Where the asymmetry is near 1, Vzz's sign and axis say little."]}, "run_times": {"this_property": ["r²SCAN single point with electric field gradients (10 atoms, 1,800 k-points): 2.3 min on 4 vCPUs (Intel Xeon).", "r²SCAN single point with electric field gradients on a coarser k-mesh as a check (10 atoms, 864 k-points): 51 s on 4 vCPUs (Intel Xeon).", "r²SCAN single point (10 atoms, 384 k-points): 37 s on 4 vCPUs (AMD EPYC).", "Together these used 15 vCPU-minutes."]}}